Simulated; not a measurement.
{"material": "amorphous Si₇₆B₂₄ oxynitride with 62% N", "nominal_atomic_percent": {"B": 9.86, "N": 36.54, "O": 22.39, "Si": 31.21}, "how_its_cells_were_made": "The learned potential PET-MAD-S 1.6 cooled 6 melts of about 100 atoms (starting temperature 3800 to 4400 K) at 110 to 120 K/ps, with its pressure corrected to DFT's, to 45% of their starting temperature, and then to 300 K in a few ps. VASP, in r²SCAN+rVV10 without spin, then relaxed each glass's atoms and volume at 0 K. Springs kept the hot anions from pairing. So fast a quench leaves more disorder than a real glass has, and the composition may really crystallise or unmix.", "cell": "Number 2 of 6. One cell's values scatter about the glass's.", "atoms_in_the_cell": {"B": 10, "N": 38, "O": 22, "Si": 32}, "structure": {"method": "A learned potential's quench, last relaxed in r²SCAN+rVV10 by our DFT code.", "cubic_cell_side_angstrom": 10.405, "positions_angstrom": {"B": [[5.24, 5.89, 10.34], [3.37, 2.82, 1.32], [4.3, 8.06, 4.45], [1.4, 0.27, 2.78], [1.14, 7.47, 8.37], [4.84, 8.52, 0.21], [2.88, 1.27, 4.38], [6.04, 0.41, 10.13], [5.44, 6.85, 2.99], [8.97, 7.87, 8.56]], "N": [[6.09, 0.74, 8.69], [1.69, 0.84, 1.46], [8.53, 7.7, 9.95], [8.31, 2.35, 8.65], [4.41, 2.9, 2.31], [1.53, 7.21, 4.34], [6.07, 0.95, 0.95], [2.94, 5.01, 3.36], [0.43, 2.28, 9.8], [9.83, 2.62, 2.0], [8.0, 6.14, 1.65], [5.65, 5.42, 2.88], [9.83, 5.75, 5.73], [6.75, 1.85, 6.19], [8.36, 9.01, 1.8], [9.12, 0.06, 10.4], [5.45, 3.38, 8.36], [0.42, 4.77, 3.41], [5.35, 8.96, 7.07], [0.01, 8.32, 8.28], [8.13, 9.17, 7.86], [6.45, 1.83, 3.72], [6.15, 9.22, 10.03], [2.04, 3.49, 1.34], [2.06, 6.58, 1.55], [3.58, 9.17, 0.54], [0.1, 4.11, 7.87], [2.18, 2.51, 4.46], [0.1, 10.13, 3.0], [10.36, 0.56, 7.79], [6.52, 5.65, 9.75], [3.63, 2.07, 0.06], [7.68, 4.56, 7.34], [1.98, 4.39, 6.0], [4.15, 7.53, 3.12], [3.97, 1.3, 5.53], [9.23, 7.69, 3.84], [2.11, 2.07, 7.51]], "O": [[10.24, 9.31, 5.73], [2.63, 4.04, 8.93], [1.45, 6.52, 7.44], [0.74, 8.76, 0.87], [8.24, 10.32, 4.57], [8.98, 4.86, 9.87], [6.91, 3.48, 1.55], [4.82, 7.14, 0.36], [8.17, 4.42, 3.61], [6.5, 7.69, 3.14], [4.27, 9.36, 4.74], [5.3, 6.08, 7.54], [2.43, 0.21, 3.71], [8.69, 6.68, 7.89], [9.16, 2.41, 4.64], [7.1, 6.88, 5.87], [2.07, 7.48, 9.39], [4.38, 4.81, 0.02], [2.19, 0.07, 9.3], [4.5, 7.1, 5.4], [4.82, 3.7, 4.89], [2.6, 9.89, 6.87]], "Si": [[9.73, 9.48, 7.27], [8.06, 6.13, 10.34], [4.5, 4.27, 3.35], [8.31, 5.98, 6.53], [1.3, 3.16, 8.63], [0.02, 6.55, 4.33], [0.72, 5.27, 6.8], [2.11, 8.0, 0.49], [6.03, 2.16, 2.04], [7.2, 4.83, 2.38], [5.63, 7.28, 6.52], [0.75, 2.32, 1.09], [1.68, 0.45, 7.84], [9.57, 9.39, 4.26], [2.63, 6.84, 3.2], [9.48, 3.44, 3.36], [1.72, 4.98, 1.98], [8.04, 7.58, 2.62], [6.71, 2.15, 7.94], [2.93, 0.46, 0.28], [4.08, 3.46, 9.48], [7.91, 9.14, 0.17], [2.61, 2.77, 6.12], [7.81, 1.48, 4.77], [4.1, 9.95, 6.23], [5.48, 2.19, 5.08], [6.51, 9.56, 8.19], [9.56, 1.23, 9.21], [6.24, 4.93, 8.22], [8.9, 3.97, 8.49], [1.79, 4.17, 4.34], [9.92, 9.71, 1.4]]}}, "density": {"method": "The volume that VASP's r²SCAN+rVV10 gave after the learned potential's quench.", "known_error": "It was 4% from the measured density (root mean square) in 45 oxide glasses and dense films.", "g_per_cm3": 2.79}, "thermal_conductivity": {"method": "Calculated by the harmonic theory of Allen and Feldman, in r²SCAN+rVV10 without spin, by our plane-wave PAW DFT code. That relaxed the cell's atoms again at its volume, to 0.003 eV/Å, and found its force constants by perturbation theory, at 500 eV and Γ. They were interpolated to 4×4×4 wavevectors, with the long-ranged forces of the Born charges. A mode's diffusivity sums its couplings to the others by the heat flux, and we gave that sum's delta function a Gaussian's standard deviation of 1.8 meV, which is four spacings of the lower half of the modes. The modes have Bose–Einstein statistics, and the structure is frozen at every temperature. Anharmonicity, the long free paths of sound waves, any electrons' heat and a film's interfaces are left out.", "known_error": "It usually reads low, and it failed its check on films. For about 55 bulk oxide glasses at room temperature, it gave a median 0.8 of the measured value, and 0.65 to 1.1 for eight in ten. About a quarter of those were measured as diffusivities, which we multiplied by our own heat capacities. For 19 oxide and nitride films the median was 0.8 too, but that range was 0.5 to 1.6, and it predicted the changes between one laboratory's films no better than assuming none. In–Zn and In–Ga–Zn oxides read 0.45 to 0.75, and no oxide of Hf or Zr could be checked. Other temperatures are nearly unchecked, and the cold values can be much lower still, as Si₃N₄'s was at 100 K.", "cautions": ["Some of these results are doubtful; see the notes after them."], "at_300_k_w_per_m_k": 1.15, "along_x_y_and_z_at_300_k_w_per_m_k": [1.16, 1.21, 1.08], "by_temperature_w_per_m_k": {"100 K": 0.444, "150 K": 0.696, "200 K": 0.891, "250 K": 1.04, "300 K": 1.15, "400 K": 1.31, "500 K": 1.4, "600 K": 1.47}, "notes_on_the_results": {"cautions": ["In this cell, halving or doubling the Gaussian changes the value at 100 K by 13%."]}}, "dielectric_response": {"method": "Perturbation theory in r²SCAN+rVV10 by our DFT code, on a shifted 2×2×2 mesh, with the ions' part from the harmonic modes at Γ. One soft mode can dominate that part in a cell.", "known_error": "These weren't themselves checked against measurements. In 356 oxide cells both constants were a median 2% above those of a method in VASP, whose static constant erred by about 25% against measured oxides. That one was 1.6 to 1.8 times too high for five of nine films with much La or Zr, and only 0.4 to 0.6 of the four highest measured constants, those of Nb₂O₅, SrTa₂O₆, LaLuO₃ and a bismuth borate.", "electronic_dielectric_constant": 3.48, "static_dielectric_constant": 7.05, "mean_born_charges_e": {"B": 2.28, "N": -2.27, "O": -1.91, "Si": 3.29}}, "run_times": ["r²SCAN+rVV10 relaxation, perturbation theory with a field and Allen–Feldman sums in our DFT code (102 atoms): 317 s on 16 vCPUs (AMD EPYC)."]}